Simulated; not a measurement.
{"formula": "Hf4V2Ga3C3", "space_group": "C2/c", "property": "orbital make-up of the electronic states", "method": {"name": "r²SCAN, with Löwdin's projections of the states", "program": "our DFT code", "known_error": "In our tests on 61 crystals, our DFT code and VASP agreed within 0.05 eV on a centre and 1 point on a share nine times in ten, but another choice of orbitals often changes a share by 10 to 60% of itself, and typically moves a centre by 0.1 eV, or by 0.3 for an early metal's d and 0.7 for a metal's p."}, "notes": ["Our DFT code projects the states on free atoms' orbitals, made orthogonal by Löwdin's method, and our own script averages over energy, so counts and shares are approximate.", "A shell's centre is the mean energy of the middle 80% of its filled states, over all its element's atoms, and its marks are the means around their 10% and 90% points. Its count includes its share of the bonds, so a formally empty shell has one too.", "Energies are from the Fermi level, and states are counted down to −17 eV. A shell may have gaps between its marks, so its centre is a mean and needn't be a level. Weight in a distant band can pull a mark far out, and the centre too.", "Densities of states are of both spins, and are converged to about 5%, except beside narrow peaks and in dips. Those at the Fermi level are averaged over about 0.1 eV, so beside a steep edge they take in its tail.", "The rest of the states lies in shells that aren't named, such as most elements' outer s, or in no orbital, as between the atoms. Most metals' empty p shells aren't projected on, so their neighbours' counts and shares take in part of that weight.", "These states are calculated without spin–orbit coupling, which would split Hf 5d."], "values": {"filled_shells": {"Hf 5d": {"electrons_per_atom": 3.0, "centre_eV": null, "lower_mark_eV": null, "upper_mark_eV": -0.7}, "V 3d": {"electrons_per_atom": 3.8, "centre_eV": -2.29, "lower_mark_eV": -5.7, "upper_mark_eV": -0.4}, "Ga 4s": {"electrons_per_atom": 1.1, "centre_eV": -6.47, "lower_mark_eV": -9.1, "upper_mark_eV": -3.0}, "Ga 4p": {"electrons_per_atom": 2.3, "centre_eV": -2.89, "lower_mark_eV": null, "upper_mark_eV": -1.0}, "C 2p": {"electrons_per_atom": 3.3, "centre_eV": -3.93, "lower_mark_eV": -5.5, "upper_mark_eV": -2.6}}, "states_at_the_fermi_level_per_eV_per_atom": 0.37, "mean_states_per_eV_per_atom_in_ranges_from_the_fermi_level": {"−1.5 to 0 eV": 0.43, "−0.3 to 0 eV": 0.37, "0 to 0.3 eV": 0.36, "0 to 1.5 eV": 0.5}, "shares_at_the_fermi_level_percent": {"V 3d": 46, "Hf 5d": 38, "Ga 4p": 9, "C 2p": 3, "Ga 4s": 1, "the rest": 4}, "states_at_the_fermi_level_per_eV_per_atom_of_its_element": {"Hf 5d": 0.43, "V 3d": 1.02, "Ga 4s": 0.014, "Ga 4p": 0.13, "C 2p": 0.041}}, "structure": {"cell": {"a": 9.508, "b": 5.5, "c": 13.682, "beta": 103.38}, "sites": [["Hf", "8f", 0.1157, 0.0798, 0.096], ["Hf", "8f", 0.2159, 0.085, 0.4039], ["V", "8f", 0.0591, 0.4153, 0.9229], ["Ga", "4e", 0, 0.8612, 0.25], ["Ga", "8f", 0.1402, 0.4425, 0.2488], ["C", "4c", 0.25, 0.25, 0], ["C", "8f", 0.0805, 0.2583, 0.5001]], "relaxed_in": "r²SCAN", "starting_structure": "a calculated one from the Open Quantum Materials Database"}, "ground_state": {"method": "r²SCAN", "program": "our DFT code", "energy_above_hull_meV_per_atom": 31, "magnetic_order": "none"}, "notes_on_the_results": {"notes": ["Part of Hf 5d lies far down, among the s bands, which pull its lower mark down to −8.6 eV, and can pull its centre too, which comes out at −3.17 eV, so neither is given as a value.", "Part of Ga 4p lies far down, among the s bands, which pull its lower mark down to −7.4 eV, so that isn't given as a value.", "Within 1.5 eV of the Fermi level the density of states, per eV and atom and averaged over about 0.1 eV, is highest (0.78) at the lower end of that range. Within 1.5 eV of the Fermi level it is lowest (0.31) at +0.35 eV."]}, "run_times": {"this_property": ["Our DFT code, r²SCAN single point with density of states (24 atoms, 192 k-points, 980-point k-mesh for the density of states): 4.0 min on 16 vCPUs (Intel Xeon)."]}}